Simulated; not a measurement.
{"molecule": "RuBr4", "what": "The cross section and rate for the ionisation of ruthenium tetrabromide by electrons, with its polarisability, in the gas", "formula": "Br4Ru", "about": "Each species is calculated as one molecule in vacuum, in its lowest form found. Molecules are chosen to fill series, and some have never been made.", "series": ["The ions of MBr4, in the gas", "The ions of RuX4, in the gas", "The ions of RuCl₄₋ₙBrₙ, in the gas", "The ions of RuBrₙ, in the gas"], "method": {"structure": "The lowest form found of the neutral, a singlet, from starts that the learned potential OrbMol-v2 proposed. It was relaxed in ωB97X-D3(BJ), in PySCF.", "cross_section": "The binary-encounter-Bethe (BEB) model of Kim and Rudd (Phys. Rev. A 50, 3954), a formula with no fitted constant, on the binding and kinetic energies of Hartree–Fock orbitals from PySCF 2.15.1. Those are in def2-TZVP. The level with the largest share (79%) of the orbital that ωB97X-D3(BJ)'s ion lacks is moved to ωB97M-V's vertical ionisation energy, as is any that lies above that, and the others keep Hartree–Fock's energies, which are often too deep. The rates depend strongly on those levels, so they're rougher than the peak. It's the total over all the ions that a collision gives, but leaves out excitation followed by autoionisation. Orbitals of like energies are listed together. Atoms beyond Ne have that basis uncontracted, and SBKJC core potentials, after Huo and Kim (Chem. Phys. Lett. 319, 576). Ionisation from those cores is left out.", "on_G₀W₀'s_levels": "The same sum, on ωB97X-D3(BJ)'s orbitals in that basis, with their binding energies from PySCF's G₀W₀ (density-fitted, by analytic continuation), and with no level moved. Each estimates a band of the photoelectron spectrum, without spin–orbit coupling, though beyond about 20 eV a real band often breaks up into satellites. Levels that DFT puts deeper than 40 eV only keep DFT's energies, and are marked so. A level's make-up is Löwdin's, in the free atoms' orbitals.", "dipole_and_polarisability": "ωB97M-V without its VV10 term, in PySCF, with all electrons in x2c-TZVPPall and diffuse functions. The polarisability is the electronic part alone, from the dipole in small static fields."}, "checks_against_measurements": ["On 1 measured peak cross section of a transition metal's compound, BEB on Hartree–Fock's levels is off by 0.30 Å² (2.0%), but that is too few to judge. BEB on G₀W₀'s levels is off by 9.7%.", "The rates, and the cross sections away from the peak, aren't checked.", "On 23 measured first photoelectron bands of transition metals' compounds (mostly closed shells), G₀W₀ is off by a mean of 0.25 eV (2.6%) and at most 0.7 eV, which passes the limit of 5% that was set beforehand. Their deeper levels aren't checked.", "On 16 measured polarisabilities (of hydrides, halides, three metallocenes and OsO4), ωB97M-V is off by a mean of 0.31 Å³ (3.6%), which passes the limit of 6% that was set beforehand, as do its trends. It had no case like this one, so this counts as unchecked."], "vertical_ionisation_energy_eV": {"ωB97M-V": 9.3, "PBE0-D3(BJ)": 8.91, "r²SCAN-D4": 8.6, "B2GP-PLYP-D3(BJ)": 8.67, "CCSD(T)": 8.97}, "Hartree–Fock_orbitals_[binding_eV,kinetic_eV,electrons]": [[11.1, 33.2, 4, "moved to the ionisation energy"], [11.6, 19.2, 6], [12.9, 17.3, 6], [13.8, 19.0, 2], [14.5, 33.0, 6], [16.9, 58.0, 4], [28.5, 15.0, 6], [28.8, 13.4, 2], [64.4, 60.4, 6], [92.0, 37.5, 2]], "BEB_cross_section_Å²": {"10 eV": 0.212, "12 eV": 0.966, "15 eV": 3.64, "20 eV": 8.62, "30 eV": 14.6, "50 eV": 19.0, "70 eV": 19.5, "100 eV": 18.5, "200 eV": 14.3, "500 eV": 8.18, "1000 eV": 4.91}, "its_peak": {"eV": 66, "Å²": 19.5}, "BEB_rate_coefficient_for_Maxwellian_electrons_m³_per_s": {"kT = 2 eV": {"value": 6.1e-16, "with_the_methods'_highest_and_lowest_ionisation_energies": [6.1e-16, 8.3e-16]}, "kT = 3 eV": {"value": 4.8e-15, "with_the_methods'_highest_and_lowest_ionisation_energies": [4.8e-15, 5.8e-15]}, "kT = 5 eV": {"value": 3.1e-14, "with_the_methods'_highest_and_lowest_ionisation_energies": [3.1e-14, 3.4e-14]}, "kT = 10 eV": {"value": 1.5e-13, "with_the_methods'_highest_and_lowest_ionisation_energies": [1.5e-13, 1.6e-13]}}, "on_G₀W₀'s_levels": {"G₀W₀_levels_[binding_eV,kinetic_eV,electrons,make-up]": [[9.3, 44.4, 4, "65% Br 4p, 35% Ru 4d"], [10.7, 19.4, 6, "100% Br 4p"], [11.8, 17.6, 6, "98% Br 4p"], [12.9, 19.1, 2, "89% Br 4p"], [13.1, 43.6, 4, "65% Ru 4d, 35% Br 4p"], [13.3, 36.0, 6, "55% Br 4p, 41% Ru 4d"], [24.3, 15.3, 6, "95% Br 4s"], [24.5, 13.6, 2, "83% Br 4s"], [56.1, 60.4, 6, "99% Ru 4p", "DFT's"], [79.6, 37.6, 2, "98% Ru 4s", "DFT's"]], "BEB_cross_section_Å²": {"10 eV": 0.186, "12 eV": 1.33, "15 eV": 5.11, "20 eV": 10.8, "30 eV": 17.6, "50 eV": 22.1, "70 eV": 22.5, "100 eV": 21.2, "200 eV": 16.2, "500 eV": 9.21, "1000 eV": 5.51}, "its_peak": {"eV": 64, "Å²": 22.6}, "BEB_rate_coefficient_for_Maxwellian_electrons_m³_per_s": {"kT = 2 eV": 8e-16, "kT = 3 eV": 6.3e-15, "kT = 5 eV": 3.9e-14, "kT = 10 eV": 1.8e-13}, "agreement": "Its first level, at 9.27 eV, is within 1% of ωB97M-V's vertical ionisation energy without its spin–orbit shift. Its peak is 16% above that on Hartree–Fock's levels, and its rate at kT = 3 eV is 31% above theirs."}, "in_ωB97M-V": {"dipole_moment_D": 0.0, "mean_polarisability_Å³": 20.6}, "atoms_in_ωB97X-D3(BJ)_Å": "Ru 0.000 0.000 0.000; Br -0.552 1.726 -1.406; Br -1.045 0.294 2.021; Br 2.273 -0.035 0.312; Br -0.675 -1.987 -0.926", "run_times": ["ωB97X-D3(BJ) relaxations of a neutral species, with its vibrations, and its single points in four functionals and with spin–orbit coupling, and its ions at that structure, its Hartree–Fock orbitals and its dipole in small fields, in PySCF (5 atoms): 2,089 s on 8 vCPUs (AMD EPYC).", "ωB97X-D3(BJ) single points of a neutral and its cation, with the neutral's Hartree–Fock orbitals and G0W0 levels, in PySCF (5 atoms): 170 s on 8 vCPUs (Intel Xeon)."]}